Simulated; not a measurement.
{"formula": "Hf2Zr3Co2", "space_group": "C2/m", "property": "electric field gradients and quadrupole couplings", "method": {"name": "r²SCAN", "program": "dft", "known_error": "In our tests on 74 crystals, none a known magnet or with a U, 83 quadrupole couplings lay typically 10% from the measured ones, but small ones can be far off, and in four salts with nearly degenerate d orbitals Fe's Mössbauer splittings were mostly 1.6 to 3 times too large."}, "notes": ["The gradients are for atoms at rest. Vzz is the tensor's principal value of largest size. A coupling is the size of eQVzz/h, for the isotope's tabulated quadrupole moment Q (Stone, IAEA, INDC(NDS)-0833, 2021). A site's number counts its element's sites in the structure's order.", "Spin–orbit coupling is left out, which can move the gradients at and beside Hf. In our tests it moved some heavy elements' by next to nothing, and Bi's in Bi₂Se₃ by over half.", "The gradients are those of the magnetic state, whose order, uneven filling of the orbitals or slight distortion can give a site a gradient or an asymmetry that the structure's symmetry forbids. Where it makes a site's atoms differ, the largest is given. An NQR line leaves out the hyperfine field of that order, which would split it.", "The remaining notes are on the crystal's structure and ground state.", "r²SCAN puts the magnetic metals Cr, Fe and Co too low in energy beside many of their compounds, so one that has been made can seem unstable, most of all where that element is among its competing phases.", "r²SCAN can give a metal moments that are too large, or that the real one lacks, and can choose the wrong order."], "caution": "Some of these results are doubtful; see the notes after them.", "structure": {"cell": {"a": 11.048, "b": 3.222, "c": 8.283, "beta": 114.09}, "sites": [["Hf", "4i", 0.3371, 0, 0.1801], ["Zr", "2a", 0, 0, 0], ["Zr", "4i", 0.1115, 0, 0.4378], ["Co", "4i", 0.3303, 0, 0.7679]], "relaxed_in": "r²SCAN", "starting_structure": "a calculated one from the Alexandria database"}, "values": {"sites": {"Hf": {"Vzz_1e21_V_per_m2": -6.97, "asymmetry": 0.3, "isotope": "177Hf", "quadrupole_coupling_size_MHz": 568, "highest_NQR_line_MHz": 121}, "Zr1": {"Vzz_1e21_V_per_m2": -6.6, "asymmetry": 0.55, "isotope": "91Zr", "quadrupole_coupling_size_MHz": 28.1, "highest_NQR_line_MHz": 8.01}, "Zr2": {"Vzz_1e21_V_per_m2": -5.16, "asymmetry": 0.19, "isotope": "91Zr", "quadrupole_coupling_size_MHz": 22.0, "highest_NQR_line_MHz": 6.54}, "Co": {"Vzz_1e21_V_per_m2": 6.52, "asymmetry": 0.36, "Vzz_axis": "along b", "isotope": "59Co", "quadrupole_coupling_size_MHz": 66.2, "highest_NQR_line_MHz": 14.0}}}, "ground_state": {"method": "r²SCAN", "program": "dft", "energy_above_hull_meV_per_atom": 89, "magnetic_order": "antiferromagnetic", "kind_of_order_is_decided_in_this_method": false}, "notes_on_the_results": {"notes": ["By Löwdin's projections, Co's d orbitals hold 7.85 electrons, and dxy + dx²−y² − (dxz + dyz)/2 − dz² is +0.05, with z along the axis of Vzz. These counts move charge from anions to cations, so they compare only between sites with like neighbours, and to about 0.03 electron. A positive imbalance makes Vzz more positive, but uneven p orbitals, which aren't counted, often outweigh it.", "At Hf, Zr1 and Zr2, a coarser mesh of k-points may change the gradient by up to a quarter, or by 0.04 × 10²¹ V/m² where it is small.", "The remaining notes are on the crystal's structure and ground state.", "The magnetic order is undecided, since the lowest states are too close to rank with confidence."]}, "run_times": {"this_property": ["r²SCAN single point with electric field gradients, 2 runs (14 atoms, spin-polarised): 2.0 min (375 k-points) and 4.2 min (720 k-points) on 16 vCPUs (AMD EPYC).", "r²SCAN single point (14 atoms, 375 k-points, spin-polarised): 2.4 min on 16 vCPUs (AMD EPYC).", "Together these used 2.3 vCPU-hours."]}}